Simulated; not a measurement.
{"material": "monolayer MoTe₂ on Fe(110)", "family": "contacts to monolayer semiconductors", "design": {"channel": "MoTe2", "contact": "Fe", "face": null}, "system": "monolayer MoTe₂ on Fe(110)", "channel": "MoTe₂", "contact": "Fe", "contact_structure": "bcc", "contact_face": "(110)", "method": "One unstrained sheet on a slab of the contact, relaxed in r²SCAN+rVV10 by our DFT code, with 0.1 eV of Gaussian smearing, from a structure that the learned potential PET-MAD had chosen and relaxed. The free sheet's HSE06 band edges, with spin–orbit shifts from r²SCAN in VASP, are placed by the electrostatic potential at the sheet's innermost atoms. The values are the cells' weighted mean.", "check_against_measurements": {"summary": "Against published spectra of 18 monolayers on clean conductors (such as those of Bruix et al.), hole barriers were 0.20 eV off (root mean square, and 0.64 at worst), and the change from one channel to another 0.13 eV off, while three monolayer transistors' electron barriers (Xing et al. and Liu et al.) were 0.16 to 0.63 eV under the calculated ones. The change from one contact to another is much less sure: in those spectra it was 0.23 eV off, no better than predicting no change (0.20), and in devices, mostly of thicker flakes that were calculated as one sheet, it was 0.34 eV off against 0.42, a gain that rests on one laboratory's series, with only 5 of 14 large calculated changes measured at half their size or more. One more measured contact gave no result, as its relaxation didn't settle. A later comparison, with one spectrum each of MoSSe, WSSe, PtTe₂, phosphorene, arsenene and PbI₂ (such as that of Sakano et al.), was worse: their hole barriers were 0.38 eV off (0.73 for phosphorene), and a change of channel 0.41 eV, against 0.73 for predicting none. Beyond those, only the dichalcogenides of Mo and W, PtSe₂, InSe and GaSe were compared. The other properties, the metallic compounds and most of the other contacts weren't.", "properties": {"electron barrier": {"bar": "missed, with an error of 0.23 eV in a change of contact in spectra, against 0.20 for predicting no change, though it met the bar in devices and, over all the spectra, for a change of channel", "least_change_taken_as_resolved": "0.45 eV"}, "hole barrier": {"bar": "missed, with an error of 0.23 eV in a change of contact in spectra, against 0.20 for predicting no change, though it met the bar in devices and, over all the spectra, for a change of channel", "least_change_taken_as_resolved": "0.45 eV"}}, "failed": {"a barrier's change between two contacts, against spectra": "an error in a change of 0.23 eV, against a bar of 0.40 and 0.20 for predicting no change, though it beat that against devices"}}, "limits": "This is an ideal, clean and static contact to an undoped sheet, unlike a metal that is evaporated straight onto one. The free sheet's edges are moved rigidly, which leaves out the contact's screening of the gap and the mixing of their states. Barriers read from transistors can be far lower. Only Fe, Co and Ni have spin, and no charge density wave is looked for. The sheet can shift one thin slab's work function by up to about 0.3 eV.", "caution": "Some of these results are doubtful; see the notes after them.", "definitions": "The electron barrier is the sheet's conduction edge less the Fermi level, and the hole barrier the Fermi level less its valence edge. The spacing is between the two facing planes of atoms. The work of separation parts the two without letting either relax.", "free_sheet": {"lattice_A": [3.539, 3.539], "ionisation_energy_eV": 5.079, "electron_affinity_eV": 3.703}, "values": {"electron_barrier_eV": 0.696, "hole_barrier_eV": 0.68, "work_function_of_slab_underside_eV": 5.003, "vacuum_level_change_on_adding_sheet_eV": -0.67, "rigid_work_of_separation_J_per_m2": 1.464, "spacing_between_outer_planes_A": 2.461}, "cells": [{"contact_thickness": "5 planes", "contact_strains": [0.0114, -0.0091], "area_A2": 86.76, "weight": 0.5, "values": {"electron_barrier_eV": 0.7, "hole_barrier_eV": 0.676, "work_function_of_slab_underside_eV": 5.004, "vacuum_level_change_on_adding_sheet_eV": -0.668, "rigid_work_of_separation_J_per_m2": 1.461, "spacing_between_outer_planes_A": 2.457}, "largest_force_eV_per_A": 0.01, "structure_from_learned_potential": {"cell_A": [[-1.769, 9.194, 0.0], [-8.847, -3.065, 0.0], [0.0, 0.0, 27.227]], "symbols": ["Mo", "Te", "Te", "Mo", "Te", "Te", "Mo", "Te", "Te", "Mo", "Te", "Te", "Mo", "Te", "Te", "Mo", "Te", "Te", "Mo", "Te", "Te", "Mo", "Te", "Te", "Fe", "Fe", "Fe", "Fe", "Fe", "Fe", "Fe", "Fe", "Fe", "Fe", "Fe", "Fe", "Fe", "Fe", "Fe", "Fe", "Fe", "Fe", "Fe", "Fe", "Fe", "Fe", "Fe", "Fe", "Fe", "Fe", "Fe", "Fe", "Fe", "Fe", "Fe", "Fe", "Fe", "Fe", "Fe", "Fe", "Fe", "Fe", "Fe", "Fe", "Fe", "Fe", "Fe", "Fe", "Fe", "Fe", "Fe", "Fe", "Fe", "Fe", "Fe", "Fe", "Fe", "Fe", "Fe", "Fe", "Fe", "Fe", "Fe", "Fe", "Fe", "Fe", "Fe", "Fe", "Fe", "Fe", "Fe", "Fe", "Fe", "Fe", "Fe", "Fe", "Fe", "Fe", "Fe"], "positions_A": [[-13.554, 6.204, 18.392], [-13.531, 8.215, 20.227], [-13.56, 8.232, 16.539], [-15.281, 9.241, 18.453], [-15.296, 11.332, 20.168], [-15.316, 11.294, 16.636], [-9.993, 6.144, 18.382], [-10.02, 8.212, 20.166], [-9.995, 8.251, 16.642], [-11.821, 9.274, 18.414], [-11.791, 11.302, 20.206], [-11.767, 11.278, 16.519], [-13.494, 12.341, 18.382], [-13.538, 14.366, 20.16], [-13.562, 14.382, 16.466], [-6.498, 6.228, 18.413], [-6.438, 8.241, 20.225], [-6.47, 8.26, 16.544], [-8.199, 9.251, 18.454], [-8.26, 11.323, 20.212], [-8.24, 11.31, 16.696], [-10.059, 12.357, 18.428], [-10.012, 14.383, 20.207], [-9.977, 14.378, 16.518], [-3.638, 7.055, 14.219], [-2.537, 4.861, 14.208], [-1.558, 2.522, 14.212], [-0.489, 0.243, 14.215], [-6.151, 6.824, 14.21], [-5.02, 4.623, 14.217], [-3.995, 2.335, 14.198], [-2.957, 0.086, 14.199], [-8.653, 6.522, 14.207], [-7.537, 4.348, 14.202], [-6.476, 2.105, 14.228], [-5.426, -0.158, 14.196], [-10.017, 4.152, 14.184], [-8.947, 1.906, 14.202], [-7.926, -0.406, 14.22], [-2.477, 7.968, 12.443], [-1.416, 5.721, 12.443], [-9.201, 0.409, 12.443], [-8.139, -1.839, 12.443], [-4.954, 7.764, 12.443], [-3.893, 5.516, 12.443], [-2.831, 3.269, 12.443], [-1.769, 1.022, 12.443], [-5.662, -1.634, 12.443], [-6.37, 5.312, 12.443], [-5.308, 3.065, 12.443], [-4.246, 0.817, 12.443], [-8.847, 5.108, 12.443], [-7.785, 2.86, 12.443], [-6.724, 0.613, 12.443], [0.0, 0.0, 10.548], [-9.555, 3.882, 10.548], [-8.493, 1.634, 10.548], [-7.432, -0.613, 10.548], [-2.477, -0.204, 10.548], [-3.185, 6.742, 10.548], [-2.123, 4.495, 10.548], [-1.062, 2.247, 10.548], [-4.954, -0.409, 10.548], [-5.662, 6.538, 10.548], [-4.6, 4.291, 10.548], [-3.539, 2.043, 10.548], [-8.139, 6.334, 10.548], [-7.078, 4.086, 10.548], [-6.016, 1.839, 10.548], [-8.139, -1.839, 8.724], [-8.847, 5.108, 8.724], [-7.785, 2.86, 8.724], [-6.724, 0.613, 8.724], [-1.769, 1.022, 8.724], [-2.477, 7.968, 8.724], [-1.416, 5.721, 8.724], [-9.201, 0.409, 8.724], [-4.246, 0.817, 8.724], [-4.954, 7.764, 8.724], [-3.893, 5.516, 8.724], [-2.831, 3.269, 8.724], [-5.662, -1.634, 8.724], [-6.37, 5.312, 8.724], [-5.308, 3.065, 8.724], [-7.432, -0.613, 7.0], [-8.139, 6.334, 7.0], [-7.078, 4.086, 7.0], [-6.016, 1.839, 7.0], [-1.062, 2.247, 7.0], [0.0, 0.0, 7.0], [-9.555, 3.882, 7.0], [-8.493, 1.634, 7.0], [-3.539, 2.043, 7.0], [-2.477, -0.204, 7.0], [-3.185, 6.742, 7.0], [-2.123, 4.495, 7.0], [-4.954, -0.409, 7.0], [-5.662, 6.538, 7.0], [-4.6, 4.291, 7.0]]}, "structure_after_dft": {"cell_A": [[-1.769, 9.194, 0.0], [-8.847, -3.065, 0.0], [0.0, 0.0, 27.227]], "symbols": ["Mo", "Te", "Te", "Mo", "Te", "Te", "Mo", "Te", "Te", "Mo", "Te", "Te", "Mo", "Te", "Te", "Mo", "Te", "Te", "Mo", "Te", "Te", "Mo", "Te", "Te", "Fe", "Fe", "Fe", "Fe", "Fe", "Fe", "Fe", "Fe", "Fe", "Fe", "Fe", "Fe", "Fe", "Fe", "Fe", "Fe", "Fe", "Fe", "Fe", "Fe", "Fe", "Fe", "Fe", "Fe", "Fe", "Fe", "Fe", "Fe", "Fe", "Fe", "Fe", "Fe", "Fe", "Fe", "Fe", "Fe", "Fe", "Fe", "Fe", "Fe", "Fe", "Fe", "Fe", "Fe", "Fe", "Fe", "Fe", "Fe", "Fe", "Fe", "Fe", "Fe", "Fe", "Fe", "Fe", "Fe", "Fe", "Fe", "Fe", "Fe", "Fe", "Fe", "Fe", "Fe", "Fe", "Fe", "Fe", "Fe", "Fe", "Fe", "Fe", "Fe", "Fe", "Fe", "Fe"], "positions_A": [[-13.096, 5.942, 18.774], [-13.12, 7.986, 20.568], [-13.13, 7.999, 16.998], [-14.899, 9.036, 18.795], [-14.866, 11.077, 20.568], [-14.897, 11.047, 16.924], [-9.58, 5.95, 18.738], [-9.582, 7.972, 20.57], [-9.571, 8.014, 16.927], [-11.338, 9.003, 18.784], [-11.361, 11.056, 20.559], [-11.331, 11.047, 16.964], [-13.114, 12.087, 18.736], [-13.097, 14.114, 20.542], [-13.12, 14.128, 16.885], [-6.02, 5.954, 18.784], [-6.031, 8.006, 20.568], [-6.049, 8.008, 16.998], [-7.83, 9.022, 18.796], [-7.816, 11.067, 20.588], [-7.819, 11.067, 16.976], [-9.585, 12.087, 18.795], [-9.579, 14.142, 20.559], [-9.558, 14.121, 16.967], [-3.181, 6.756, 14.494], [-2.106, 4.516, 14.512], [-1.076, 2.228, 14.535], [-0.01, -0.01, 14.492], [-5.652, 6.561, 14.537], [-4.569, 4.354, 14.429], [-3.546, 2.065, 14.512], [-2.493, -0.196, 14.569], [-8.149, 6.308, 14.512], [-7.054, 4.091, 14.507], [-6.021, 1.845, 14.414], [-4.977, -0.411, 14.511], [-9.54, 3.874, 14.508], [-8.484, 1.612, 14.506], [-7.471, -0.672, 14.428], [-2.477, 7.968, 12.482], [-1.416, 5.721, 12.482], [-9.201, 0.409, 12.482], [-8.139, -1.839, 12.482], [-4.954, 7.764, 12.482], [-3.893, 5.516, 12.482], [-2.831, 3.269, 12.482], [-1.769, 1.022, 12.482], [-5.662, -1.634, 12.482], [-6.37, 5.312, 12.482], [-5.308, 3.065, 12.482], [-4.246, 0.817, 12.482], [-8.847, 5.108, 12.482], [-7.785, 2.86, 12.482], [-6.724, 0.613, 12.482], [0.0, 0.0, 10.464], [-9.555, 3.882, 10.464], [-8.493, 1.634, 10.464], [-7.432, -0.613, 10.464], [-2.477, -0.204, 10.464], [-3.185, 6.742, 10.464], [-2.123, 4.495, 10.464], [-1.062, 2.247, 10.464], [-4.954, -0.409, 10.464], [-5.662, 6.538, 10.464], [-4.6, 4.291, 10.464], [-3.539, 2.043, 10.464], [-8.139, 6.334, 10.464], [-7.078, 4.086, 10.464], [-6.016, 1.839, 10.464], [-8.139, -1.839, 8.446], [-8.847, 5.108, 8.446], [-7.785, 2.86, 8.446], [-6.724, 0.613, 8.446], [-1.769, 1.022, 8.446], [-2.477, 7.968, 8.446], [-1.416, 5.721, 8.446], [-9.201, 0.409, 8.446], [-4.246, 0.817, 8.446], [-4.954, 7.764, 8.446], [-3.893, 5.516, 8.446], [-2.831, 3.269, 8.446], [-5.662, -1.634, 8.446], [-6.37, 5.312, 8.446], [-5.308, 3.065, 8.446], [-7.432, -0.613, 6.454], [-8.139, 6.334, 6.454], [-7.078, 4.086, 6.454], [-6.016, 1.839, 6.454], [-1.062, 2.247, 6.454], [0.0, 0.0, 6.454], [-9.555, 3.882, 6.454], [-8.493, 1.634, 6.454], [-3.539, 2.043, 6.454], [-2.477, -0.204, 6.454], [-3.185, 6.742, 6.454], [-2.123, 4.495, 6.454], [-4.954, -0.409, 6.454], [-5.662, 6.538, 6.454], [-4.6, 4.291, 6.454]]}}, {"contact_thickness": "6 planes", "contact_strains": [0.0114, -0.0091], "area_A2": 86.76, "weight": 0.5, "values": {"electron_barrier_eV": 0.693, "hole_barrier_eV": 0.683, "work_function_of_slab_underside_eV": 5.003, "vacuum_level_change_on_adding_sheet_eV": -0.671, "rigid_work_of_separation_J_per_m2": 1.466, "spacing_between_outer_planes_A": 2.465}, "largest_force_eV_per_A": 0.026, "structure_from_learned_potential": {"cell_A": [[-1.769, 9.194, 0.0], [-8.847, -3.065, 0.0], [0.0, 0.0, 29.047]], "symbols": ["Mo", "Te", "Te", "Mo", "Te", "Te", "Mo", "Te", "Te", "Mo", "Te", "Te", "Mo", "Te", "Te", "Mo", "Te", "Te", "Mo", "Te", "Te", "Mo", "Te", "Te", "Fe", "Fe", "Fe", "Fe", "Fe", "Fe", "Fe", "Fe", "Fe", "Fe", "Fe", "Fe", "Fe", "Fe", "Fe", "Fe", "Fe", "Fe", "Fe", "Fe", "Fe", "Fe", "Fe", "Fe", "Fe", "Fe", "Fe", "Fe", "Fe", "Fe", "Fe", "Fe", "Fe", "Fe", "Fe", "Fe", "Fe", "Fe", "Fe", "Fe", "Fe", "Fe", "Fe", "Fe", "Fe", "Fe", "Fe", "Fe", "Fe", "Fe", "Fe", "Fe", "Fe", "Fe", "Fe", "Fe", "Fe", "Fe", "Fe", "Fe", "Fe", "Fe", "Fe", "Fe", "Fe", "Fe", "Fe", "Fe", "Fe", "Fe", "Fe", "Fe", "Fe", "Fe", "Fe", "Fe", "Fe", "Fe", "Fe", "Fe", "Fe", "Fe", "Fe", "Fe", "Fe", "Fe", "Fe", "Fe", "Fe", "Fe"], "positions_A": [[-11.867, 5.216, 20.248], [-11.818, 7.243, 22.028], [-11.784, 7.238, 18.336], [-13.568, 8.198, 20.202], [-13.596, 10.267, 21.986], [-13.572, 10.304, 18.461], [-8.241, 5.168, 20.275], [-8.256, 7.258, 21.99], [-8.275, 7.221, 18.459], [-10.075, 8.283, 20.234], [-10.015, 10.295, 22.046], [-10.044, 10.312, 18.365], [-11.774, 11.303, 20.274], [-11.836, 13.375, 22.032], [-11.816, 13.364, 18.517], [-4.78, 5.199, 20.234], [-4.75, 7.227, 22.029], [-4.728, 7.203, 18.337], [-6.453, 8.267, 20.204], [-6.499, 10.293, 21.981], [-6.522, 10.307, 18.287], [-8.284, 11.323, 20.213], [-8.261, 13.334, 22.047], [-8.289, 13.353, 18.365], [-3.648, 7.03, 16.026], [-2.629, 4.711, 16.041], [-1.583, 2.443, 16.028], [-0.477, 0.26, 16.026], [-6.089, 6.898, 16.029], [-5.103, 4.571, 16.031], [-4.041, 2.292, 16.038], [-2.949, 0.076, 16.005], [-8.574, 6.672, 16.04], [-7.537, 4.393, 16.019], [-6.511, 2.13, 16.021], [-5.418, -0.091, 16.04], [-10.023, 4.152, 16.05], [-8.981, 1.885, 16.018], [-7.926, -0.318, 16.031], [-2.477, 7.968, 14.259], [-1.416, 5.721, 14.259], [-9.201, 0.409, 14.259], [-8.139, -1.839, 14.259], [-4.954, 7.764, 14.259], [-3.893, 5.516, 14.259], [-2.831, 3.269, 14.259], [-1.769, 1.022, 14.259], [-5.662, -1.634, 14.259], [-6.37, 5.312, 14.259], [-5.308, 3.065, 14.259], [-4.246, 0.817, 14.259], [-8.847, 5.108, 14.259], [-7.785, 2.86, 14.259], [-6.724, 0.613, 14.259], [0.0, 0.0, 12.382], [-9.555, 3.882, 12.382], [-8.493, 1.634, 12.382], [-7.432, -0.613, 12.382], [-2.477, -0.204, 12.382], [-3.185, 6.742, 12.382], [-2.123, 4.495, 12.382], [-1.062, 2.247, 12.382], [-4.954, -0.409, 12.382], [-5.662, 6.538, 12.382], [-4.6, 4.291, 12.382], [-3.539, 2.043, 12.382], [-8.139, 6.334, 12.382], [-7.078, 4.086, 12.382], [-6.016, 1.839, 12.382], [-8.139, -1.839, 10.554], [-8.847, 5.108, 10.554], [-7.785, 2.86, 10.554], [-6.724, 0.613, 10.554], [-1.769, 1.022, 10.554], [-2.477, 7.968, 10.554], [-1.416, 5.721, 10.554], [-9.201, 0.409, 10.554], [-4.246, 0.817, 10.554], [-4.954, 7.764, 10.554], [-3.893, 5.516, 10.554], [-2.831, 3.269, 10.554], [-5.662, -1.634, 10.554], [-6.37, 5.312, 10.554], [-5.308, 3.065, 10.554], [-7.432, -0.613, 8.728], [-8.139, 6.334, 8.728], [-7.078, 4.086, 8.728], [-6.016, 1.839, 8.728], [-1.062, 2.247, 8.728], [0.0, 0.0, 8.728], [-9.555, 3.882, 8.728], [-8.493, 1.634, 8.728], [-3.539, 2.043, 8.728], [-2.477, -0.204, 8.728], [-3.185, 6.742, 8.728], [-2.123, 4.495, 8.728], [-4.954, -0.409, 8.728], [-5.662, 6.538, 8.728], [-4.6, 4.291, 8.728], [-6.724, 0.613, 7.0], [-5.662, -1.634, 7.0], [-6.37, 5.312, 7.0], [-5.308, 3.065, 7.0], [-9.201, 0.409, 7.0], [-8.139, -1.839, 7.0], [-8.847, 5.108, 7.0], [-7.785, 2.86, 7.0], [-2.831, 3.269, 7.0], [-1.769, 1.022, 7.0], [-2.477, 7.968, 7.0], [-1.416, 5.721, 7.0], [-4.246, 0.817, 7.0], [-4.954, 7.764, 7.0], [-3.893, 5.516, 7.0]]}, "structure_after_dft": {"cell_A": [[-1.769, 9.194, 0.0], [-8.847, -3.065, 0.0], [0.0, 0.0, 29.047]], "symbols": ["Mo", "Te", "Te", "Mo", "Te", "Te", "Mo", "Te", "Te", "Mo", "Te", "Te", "Mo", "Te", "Te", "Mo", "Te", "Te", "Mo", "Te", "Te", "Mo", "Te", "Te", "Fe", "Fe", "Fe", "Fe", "Fe", "Fe", "Fe", "Fe", "Fe", "Fe", "Fe", "Fe", "Fe", "Fe", "Fe", "Fe", "Fe", "Fe", "Fe", "Fe", "Fe", "Fe", "Fe", "Fe", "Fe", "Fe", "Fe", "Fe", "Fe", "Fe", "Fe", "Fe", "Fe", "Fe", "Fe", "Fe", "Fe", "Fe", "Fe", "Fe", "Fe", "Fe", "Fe", "Fe", "Fe", "Fe", "Fe", "Fe", "Fe", "Fe", "Fe", "Fe", "Fe", "Fe", "Fe", "Fe", "Fe", "Fe", "Fe", "Fe", "Fe", "Fe", "Fe", "Fe", "Fe", "Fe", "Fe", "Fe", "Fe", "Fe", "Fe", "Fe", "Fe", "Fe", "Fe", "Fe", "Fe", "Fe", "Fe", "Fe", "Fe", "Fe", "Fe", "Fe", "Fe", "Fe", "Fe", "Fe", "Fe", "Fe"], "positions_A": [[-11.686, 5.114, 20.681], [-11.69, 7.159, 22.468], [-11.67, 7.155, 18.847], [-13.46, 8.171, 20.663], [-13.473, 10.196, 22.491], [-13.455, 10.233, 18.865], [-8.177, 5.14, 20.725], [-8.134, 7.185, 22.491], [-8.157, 7.15, 18.865], [-9.908, 8.174, 20.696], [-9.927, 10.226, 22.493], [-9.937, 10.242, 18.922], [-11.723, 11.256, 20.725], [-11.706, 13.298, 22.51], [-11.681, 13.284, 18.891], [-4.6, 5.109, 20.696], [-4.613, 7.16, 22.467], [-4.598, 7.144, 18.846], [-6.374, 8.186, 20.662], [-6.367, 10.215, 22.468], [-6.403, 10.236, 18.84], [-8.145, 11.242, 20.707], [-8.156, 13.293, 22.493], [-8.176, 13.294, 18.922], [-3.174, 6.73, 16.426], [-2.159, 4.433, 16.365], [-1.089, 2.215, 16.402], [0.015, -0.004, 16.426], [-5.647, 6.579, 16.402], [-4.616, 4.29, 16.447], [-3.56, 2.034, 16.435], [-2.47, -0.209, 16.418], [-8.104, 6.394, 16.365], [-7.089, 4.128, 16.388], [-6.04, 1.851, 16.456], [-4.956, -0.385, 16.435], [-9.55, 3.882, 16.344], [-8.537, 1.623, 16.388], [-7.437, -0.597, 16.447], [-2.477, 7.968, 14.391], [-1.416, 5.721, 14.391], [-9.201, 0.409, 14.391], [-8.139, -1.839, 14.391], [-4.954, 7.764, 14.391], [-3.893, 5.516, 14.391], [-2.831, 3.269, 14.391], [-1.769, 1.022, 14.391], [-5.662, -1.634, 14.391], [-6.37, 5.312, 14.391], [-5.308, 3.065, 14.391], [-4.246, 0.817, 14.391], [-8.847, 5.108, 14.391], [-7.785, 2.86, 14.391], [-6.724, 0.613, 14.391], [0.0, 0.0, 12.372], [-9.555, 3.882, 12.372], [-8.493, 1.634, 12.372], [-7.432, -0.613, 12.372], [-2.477, -0.204, 12.372], [-3.185, 6.742, 12.372], [-2.123, 4.495, 12.372], [-1.062, 2.247, 12.372], [-4.954, -0.409, 12.372], [-5.662, 6.538, 12.372], [-4.6, 4.291, 12.372], [-3.539, 2.043, 12.372], [-8.139, 6.334, 12.372], [-7.078, 4.086, 12.372], [-6.016, 1.839, 12.372], [-8.139, -1.839, 10.356], [-8.847, 5.108, 10.356], [-7.785, 2.86, 10.356], [-6.724, 0.613, 10.356], [-1.769, 1.022, 10.356], [-2.477, 7.968, 10.356], [-1.416, 5.721, 10.356], [-9.201, 0.409, 10.356], [-4.246, 0.817, 10.356], [-4.954, 7.764, 10.356], [-3.893, 5.516, 10.356], [-2.831, 3.269, 10.356], [-5.662, -1.634, 10.356], [-6.37, 5.312, 10.356], [-5.308, 3.065, 10.356], [-7.432, -0.613, 8.34], [-8.139, 6.334, 8.34], [-7.078, 4.086, 8.34], [-6.016, 1.839, 8.34], [-1.062, 2.247, 8.34], [0.0, 0.0, 8.34], [-9.555, 3.882, 8.34], [-8.493, 1.634, 8.34], [-3.539, 2.043, 8.34], [-2.477, -0.204, 8.34], [-3.185, 6.742, 8.34], [-2.123, 4.495, 8.34], [-4.954, -0.409, 8.34], [-5.662, 6.538, 8.34], [-4.6, 4.291, 8.34], [-6.724, 0.613, 6.348], [-5.662, -1.634, 6.348], [-6.37, 5.312, 6.348], [-5.308, 3.065, 6.348], [-9.201, 0.409, 6.348], [-8.139, -1.839, 6.348], [-8.847, 5.108, 6.348], [-7.785, 2.86, 6.348], [-2.831, 3.269, 6.348], [-1.769, 1.022, 6.348], [-2.477, 7.968, 6.348], [-1.416, 5.721, 6.348], [-4.246, 0.817, 6.348], [-4.954, 7.764, 6.348], [-3.893, 5.516, 6.348]]}}], "notes_on_the_results": {"notes": ["the sheet is chemically bound, by over 1 J/m², so mixed states may lie in its gap, and the barriers only say where the free sheet's edges would lie"]}, "run_times": ["starting structure from the learned potential PET-MAD, 2 runs (99 to 114 atoms): 47 to 59 s each on 16 vCPUs (AMD EPYC, Intel Xeon).", "r²SCAN+rVV10 relaxation in our DFT code, 2 runs (99 to 114 atoms): 4,200 to 5,219 s each on 60 vCPUs (AMD EPYC).", "r²SCAN+rVV10 single point in our DFT code, 2 runs (99 to 114 atoms): 1,623 to 5,984 s each on 60 vCPUs (AMD EPYC).", "r²SCAN+rVV10 single points on the whole and its two parts in our DFT code, 2 runs (99 to 114 atoms): 676 to 1,270 s each on 60 vCPUs (AMD EPYC)."]}